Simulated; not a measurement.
{"series": "ZrO2 with 2 X on cation sites and 1 anion vacancy, in a cell of 32 formula units, as a (001) film at -1% strain", "what_changes": "the element X", "about": "These values are gathered from the members' own records, and the series may have further members that aren't given here. A pair of members is compared in the methods that have both. The methods disagree on it if two put it in opposite orders, each by more than any stated margin, and it's otherwise too close to tell if one is within that margin. Signs are counted likewise. A percentage is null where the mean size is within the margin. Agreement between methods doesn't show that they're right.", "quantities": [{"quantity": "the monoclinic (P2₁/c) phase's energy over that of the polar phase in the film's named orientation, in meV per formula unit", "methods_and_checks": ["DFT, from structures that the learned potential PET-MAD proposed. Each semilocal functional has its own relaxations, and any other method is a single point on those of r²SCAN+rVV10. A film is a bulk cell, strained from its own composition's stress-free polar phase. This phase takes its lowest orientation on that plane in r²SCAN+rVV10, while the polar one that it's set against isn't turned. The other methods mostly keep that orientation, which needn't be their lowest. The nearest checks against measurements follow, for r²SCAN+rVV10. The tetragonal phase's energy over the monoclinic's at 0 K, against the heats of that change in hot HfO2 and ZrO2: 28% too high on 2 values (mark 30%); the change is 98% off. This missed our marks. Whether the dopants with which one lab found a high remanent polarisation (Y, La, Sr, Ba, Nd, Sm and Er) favour polar over monoclinic HfO2, at 6.25%, more than those with a low one (Al, Ga, In, Mg, Co and Ni): 42 of 42 pairs go the right way. This met our marks. The order within either group wasn't tested. Which way HfO2's phases move with more Y, Sr, Ba, Mg or Ce, against experiment: 5 of 6 go the right way. This met our marks. The wrong one is Mg's."], "members": [{"member": "Al", "r²SCAN+rVV10": -17.4, "r²SCAN": -31.6, "PBEsol": -34.3, "LDA": -19.8, "HSE06": -43.1}, {"member": "Y", "r²SCAN+rVV10": -13.3, "r²SCAN": -28.6, "PBEsol": -30.3, "LDA": -15.8, "HSE06": -39.1}, {"member": "La", "r²SCAN+rVV10": -3.6, "r²SCAN": -15.8, "PBEsol": -18.0, "LDA": -5.4, "HSE06": -23.2}, {"member": "Gd", "r²SCAN+rVV10": -9.6, "r²SCAN": -25.0, "PBEsol": -27.0, "LDA": -12.1, "HSE06": -35.1}, {"member": "Ga", "r²SCAN+rVV10": -19.7, "r²SCAN": -33.5, "PBEsol": -36.0, "LDA": -22.0, "HSE06": -43.8}, {"member": "Sc", "r²SCAN+rVV10": -26.3, "r²SCAN": -40.3, "PBEsol": -41.9, "LDA": -29.1, "HSE06": -49.7}], "agreement": {"margin": 2.0, "all methods": {"on_each_member's_sign": {"agree": 6, "disagree": 0}, "on_each_pair's_order": {"agree": 14, "disagree": 0, "too_close_to_tell": 1}}, "r²SCAN against r²SCAN+rVV10": {"on_each_member's_sign": {"agree": 6, "disagree": 0}, "on_each_pair's_order": {"agree": 14, "disagree": 0, "too_close_to_tell": 1}, "mean_difference": -14.2, "mean_absolute_difference_as_percent_of_the_mean_size": 94.4, "mean_absolute_difference_in_changes_between_members_as_percent_of_their_mean_size": 14.0}, "PBEsol against r²SCAN+rVV10": {"on_each_member's_sign": {"agree": 6, "disagree": 0}, "on_each_pair's_order": {"agree": 14, "disagree": 0, "too_close_to_tell": 1}, "mean_difference": -16.3, "mean_absolute_difference_as_percent_of_the_mean_size": 108.6, "mean_absolute_difference_in_changes_between_members_as_percent_of_their_mean_size": 13.4}, "LDA against r²SCAN+rVV10": {"on_each_member's_sign": {"agree": 6, "disagree": 0}, "on_each_pair's_order": {"agree": 15, "disagree": 0}, "mean_difference": -2.38, "mean_absolute_difference_as_percent_of_the_mean_size": 15.9, "mean_absolute_difference_in_changes_between_members_as_percent_of_their_mean_size": 3.9}, "HSE06 against r²SCAN+rVV10": {"on_each_member's_sign": {"agree": 6, "disagree": 0}, "on_each_pair's_order": {"agree": 14, "disagree": 0, "too_close_to_tell": 1}, "mean_difference": -24.0, "mean_absolute_difference_as_percent_of_the_mean_size": 160.3, "mean_absolute_difference_in_changes_between_members_as_percent_of_their_mean_size": 26.6}}}, {"quantity": "the tetragonal (P4₂/nmc) phase's energy over that of the polar phase in the film's named orientation, in meV per formula unit", "methods_and_checks": ["DFT, from structures that the learned potential PET-MAD proposed. Each semilocal functional has its own relaxations, and any other method is a single point on those of r²SCAN+rVV10. A film is a bulk cell, strained from its own composition's stress-free polar phase. This phase takes its lowest orientation on that plane in r²SCAN+rVV10, while the polar one that it's set against isn't turned. The other methods mostly keep that orientation, which needn't be their lowest. The nearest checks against measurements follow, for r²SCAN+rVV10. The tetragonal phase's energy over the monoclinic's at 0 K, against the heats of that change in hot HfO2 and ZrO2: 28% too high on 2 values (mark 30%); the change is 98% off. This missed our marks. Whether the dopants with which one lab found a high remanent polarisation (Y, La, Sr, Ba, Nd, Sm and Er) favour polar over monoclinic HfO2, at 6.25%, more than those with a low one (Al, Ga, In, Mg, Co and Ni): 42 of 42 pairs go the right way. This met our marks. The order within either group wasn't tested. Which way HfO2's phases move with more Y, Sr, Ba, Mg or Ce, against experiment: 5 of 6 go the right way. This met our marks. The wrong one is Mg's."], "members": [{"member": "Al", "r²SCAN+rVV10": -3.9, "r²SCAN": -0.7, "PBEsol": -2.0, "LDA": -15.0, "HSE06": 0.0}, {"member": "Y", "r²SCAN+rVV10": -2.2, "r²SCAN": 3.9, "PBEsol": -1.7, "LDA": -20.6, "HSE06": 5.1}, {"member": "La", "r²SCAN+rVV10": 1.7, "r²SCAN": 5.4, "PBEsol": 0.4, "LDA": -14.6, "HSE06": 4.7}, {"member": "Gd", "r²SCAN+rVV10": -3.5, "r²SCAN": 3.3, "PBEsol": -2.8, "LDA": -22.2, "HSE06": 4.9}, {"member": "Ga", "r²SCAN+rVV10": -6.1, "r²SCAN": -1.6, "PBEsol": -5.2, "LDA": -20.7, "HSE06": -0.9}, {"member": "Sc", "r²SCAN+rVV10": 9.1, "r²SCAN": 15.1, "PBEsol": 9.5, "LDA": -8.3, "HSE06": 16.3}], "agreement": {"margin": 2.0, "all methods": {"on_each_member's_sign": {"agree": 0, "disagree": 4, "too_close_to_tell": 2}, "on_each_pair's_order": {"agree": 6, "disagree": 2, "too_close_to_tell": 7}}, "r²SCAN against r²SCAN+rVV10": {"on_each_member's_sign": {"agree": 1, "disagree": 2, "too_close_to_tell": 3}, "on_each_pair's_order": {"agree": 10, "disagree": 0, "too_close_to_tell": 5}, "mean_difference": 5.05, "mean_absolute_difference_as_percent_of_the_mean_size": 114.3, "mean_absolute_difference_in_changes_between_members_as_percent_of_their_mean_size": 28.4}, "PBEsol against r²SCAN+rVV10": {"on_each_member's_sign": {"agree": 3, "disagree": 0, "too_close_to_tell": 3}, "on_each_pair's_order": {"agree": 12, "disagree": 0, "too_close_to_tell": 3}, "mean_difference": 0.517, "mean_absolute_difference_as_percent_of_the_mean_size": 21.5, "mean_absolute_difference_in_changes_between_members_as_percent_of_their_mean_size": 18.8}, "LDA against r²SCAN+rVV10": {"on_each_member's_sign": {"agree": 4, "disagree": 1, "too_close_to_tell": 1}, "on_each_pair's_order": {"agree": 9, "disagree": 0, "too_close_to_tell": 6}, "mean_difference": -16.1, "mean_absolute_difference_as_percent_of_the_mean_size": 364.2, "mean_absolute_difference_in_changes_between_members_as_percent_of_their_mean_size": 53.7}, "HSE06 against r²SCAN+rVV10": {"on_each_member's_sign": {"agree": 1, "disagree": 2, "too_close_to_tell": 3}, "on_each_pair's_order": {"agree": 9, "disagree": 0, "too_close_to_tell": 6}, "mean_difference": 5.83, "mean_absolute_difference_as_percent_of_the_mean_size": 132.1, "mean_absolute_difference_in_changes_between_members_as_percent_of_their_mean_size": 41.7}}}, {"quantity": "the best-oriented polar phase's energy over that of the polar phase in the film's named orientation, in meV per formula unit", "methods_and_checks": ["DFT, from structures that the learned potential PET-MAD proposed. Each semilocal functional has its own relaxations, and any other method is a single point on those of r²SCAN+rVV10. A film is a bulk cell, strained from its own composition's stress-free polar phase. This phase takes its lowest orientation on that plane in r²SCAN+rVV10, while the polar one that it's set against isn't turned. The other methods mostly keep that orientation, which needn't be their lowest. The nearest checks against measurements follow, for r²SCAN+rVV10. The tetragonal phase's energy over the monoclinic's at 0 K, against the heats of that change in hot HfO2 and ZrO2: 28% too high on 2 values (mark 30%); the change is 98% off. This missed our marks. Whether the dopants with which one lab found a high remanent polarisation (Y, La, Sr, Ba, Nd, Sm and Er) favour polar over monoclinic HfO2, at 6.25%, more than those with a low one (Al, Ga, In, Mg, Co and Ni): 42 of 42 pairs go the right way. This met our marks. The order within either group wasn't tested. Which way HfO2's phases move with more Y, Sr, Ba, Mg or Ce, against experiment: 5 of 6 go the right way. This met our marks. The wrong one is Mg's."], "members": [{"member": "Al", "r²SCAN+rVV10": 0.0, "r²SCAN": 0.0, "PBEsol": 0.0, "LDA": 0.0, "HSE06": 0.0}, {"member": "Y", "r²SCAN+rVV10": 0.0, "r²SCAN": 0.0, "PBEsol": 0.0, "LDA": 0.0, "HSE06": 0.0}, {"member": "La", "r²SCAN+rVV10": 0.0, "r²SCAN": 0.0, "PBEsol": 0.0, "LDA": 0.0, "HSE06": 0.0}, {"member": "Gd", "r²SCAN+rVV10": 0.0, "r²SCAN": 0.0, "PBEsol": 0.0, "LDA": 0.0, "HSE06": 0.0}, {"member": "Ga", "r²SCAN+rVV10": 0.0, "r²SCAN": 0.0, "PBEsol": 0.0, "LDA": 0.0, "HSE06": 0.0}, {"member": "Sc", "r²SCAN+rVV10": 0.0, "r²SCAN": 0.0, "PBEsol": 0.0, "LDA": 0.0, "HSE06": 0.0}], "agreement": {"margin": 2.0, "all methods": {"on_each_member's_sign": {"agree": 0, "disagree": 0, "too_close_to_tell": 6}, "on_each_pair's_order": {"agree": 0, "disagree": 0, "too_close_to_tell": 15}}, "r²SCAN against r²SCAN+rVV10": {"on_each_member's_sign": {"agree": 0, "disagree": 0, "too_close_to_tell": 6}, "on_each_pair's_order": {"agree": 0, "disagree": 0, "too_close_to_tell": 15}, "mean_difference": 0.0, "mean_absolute_difference_as_percent_of_the_mean_size": null, "mean_absolute_difference_in_changes_between_members_as_percent_of_their_mean_size": null}, "PBEsol against r²SCAN+rVV10": {"on_each_member's_sign": {"agree": 0, "disagree": 0, "too_close_to_tell": 6}, "on_each_pair's_order": {"agree": 0, "disagree": 0, "too_close_to_tell": 15}, "mean_difference": 0.0, "mean_absolute_difference_as_percent_of_the_mean_size": null, "mean_absolute_difference_in_changes_between_members_as_percent_of_their_mean_size": null}, "LDA against r²SCAN+rVV10": {"on_each_member's_sign": {"agree": 0, "disagree": 0, "too_close_to_tell": 6}, "on_each_pair's_order": {"agree": 0, "disagree": 0, "too_close_to_tell": 15}, "mean_difference": 0.0, "mean_absolute_difference_as_percent_of_the_mean_size": null, "mean_absolute_difference_in_changes_between_members_as_percent_of_their_mean_size": null}, "HSE06 against r²SCAN+rVV10": {"on_each_member's_sign": {"agree": 0, "disagree": 0, "too_close_to_tell": 6}, "on_each_pair's_order": {"agree": 0, "disagree": 0, "too_close_to_tell": 15}, "mean_difference": 0.0, "mean_absolute_difference_as_percent_of_the_mean_size": null, "mean_absolute_difference_in_changes_between_members_as_percent_of_their_mean_size": null}}}, {"quantity": "the polar phase's gap, in eV", "methods_and_checks": ["DFT, from structures that the learned potential PET-MAD proposed. Each semilocal functional has its own relaxations, and any other method is a single point on those of r²SCAN+rVV10. A film is a bulk cell, strained from its own composition's stress-free polar phase. The gap counts a defect's level. The nearest checks against measurements follow. The HSE06 gap, against a film of Hf0.5Zr0.5O2: 6% too high on 1 value (mark 10%). This met our marks."], "members": [{"member": "Al", "r²SCAN+rVV10": 4.07, "r²SCAN": 4.09, "PBEsol": 3.61, "LDA": 3.61, "HSE06": 5.19}, {"member": "Y", "r²SCAN+rVV10": 3.74, "r²SCAN": 3.81, "PBEsol": 3.35, "LDA": 3.33, "HSE06": 4.85}, {"member": "La", "r²SCAN+rVV10": 3.88, "r²SCAN": 3.91, "PBEsol": 3.41, "LDA": 3.4, "HSE06": 4.94}, {"member": "Gd", "r²SCAN+rVV10": 4.0, "r²SCAN": 4.02, "PBEsol": 3.53, "LDA": 3.63, "HSE06": 5.09}, {"member": "Ga", "r²SCAN+rVV10": 4.08, "r²SCAN": 4.09, "PBEsol": 3.62, "LDA": 3.65, "HSE06": 5.2}, {"member": "Sc", "r²SCAN+rVV10": 3.79, "r²SCAN": 3.86, "PBEsol": 3.4, "LDA": 3.37, "HSE06": 4.92}], "agreement": {"margin": 0.03, "all methods": {"on_each_member's_sign": {"agree": 6, "disagree": 0}, "on_each_pair's_order": {"agree": 11, "disagree": 0, "too_close_to_tell": 4}}, "r²SCAN against r²SCAN+rVV10": {"on_each_member's_sign": {"agree": 6, "disagree": 0}, "on_each_pair's_order": {"agree": 14, "disagree": 0, "too_close_to_tell": 1}, "mean_difference": 0.0367, "mean_absolute_difference_as_percent_of_the_mean_size": 0.9, "mean_absolute_difference_in_changes_between_members_as_percent_of_their_mean_size": 17.3}, "PBEsol against r²SCAN+rVV10": {"on_each_member's_sign": {"agree": 6, "disagree": 0}, "on_each_pair's_order": {"agree": 13, "disagree": 0, "too_close_to_tell": 2}, "mean_difference": -0.44, "mean_absolute_difference_as_percent_of_the_mean_size": 11.2, "mean_absolute_difference_in_changes_between_members_as_percent_of_their_mean_size": 24.1}, "LDA against r²SCAN+rVV10": {"on_each_member's_sign": {"agree": 6, "disagree": 0}, "on_each_pair's_order": {"agree": 11, "disagree": 0, "too_close_to_tell": 4}, "mean_difference": -0.428, "mean_absolute_difference_as_percent_of_the_mean_size": 10.9, "mean_absolute_difference_in_changes_between_members_as_percent_of_their_mean_size": 26.7}, "HSE06 against r²SCAN+rVV10": {"on_each_member's_sign": {"agree": 6, "disagree": 0}, "on_each_pair's_order": {"agree": 13, "disagree": 0, "too_close_to_tell": 2}, "mean_difference": 1.1, "mean_absolute_difference_as_percent_of_the_mean_size": 28.1, "mean_absolute_difference_in_changes_between_members_as_percent_of_their_mean_size": 16.9}}}, {"quantity": "the barrier to uniform reversal by the tetragonal structure, in meV per formula unit", "methods_and_checks": ["DFT, from structures that the learned potential PET-MAD proposed. Each semilocal functional has its own relaxations, and any other method is a single point on those of r²SCAN+rVV10. A film is a bulk cell, strained from its own composition's stress-free polar phase. A barrier is its top over the starting state, so it leaves out the larger climb from any lower structure on the way. Barriers have no measured values. The nearest checks against measurements follow, for r²SCAN+rVV10. The steepest slope of a uniform reversal's energy against its polarisation, on the route where it's least, against the coercive fields along c of (111) HfO2 films with Ce, Y or Zr: 7.7 times as large on 5 values (mark 50%). This missed our marks. Films switch by nuclei and moving walls."], "members": [{"member": "Al", "r²SCAN+rVV10": 46.2, "r²SCAN": 43.4, "PBEsol": 40.9, "LDA": 45.2, "HSE06": 41.7}, {"member": "Y", "r²SCAN+rVV10": 31.8, "r²SCAN": 31.7, "PBEsol": 30.3, "LDA": 25.3, "HSE06": 30.7}, {"member": "La", "note": "No value, as the reversed state relaxed to a structure nearer to the tetragonal phase."}, {"member": "Gd", "r²SCAN+rVV10": 28.7, "r²SCAN": 29.2, "PBEsol": 27.5, "LDA": 23.5, "HSE06": 27.6}, {"member": "Ga", "note": "No value, as the reversed state relaxed to a structure nearer to the tetragonal phase."}, {"member": "Sc", "r²SCAN+rVV10": 31.3, "r²SCAN": 31.8, "PBEsol": 30.4, "LDA": 25.3, "HSE06": 30.7}], "agreement": {"margin": 2.0, "all methods": {"on_each_member's_sign": {"agree": 4, "disagree": 0}, "on_each_pair's_order": {"agree": 3, "disagree": 0, "too_close_to_tell": 3}}, "r²SCAN against r²SCAN+rVV10": {"on_each_member's_sign": {"agree": 4, "disagree": 0}, "on_each_pair's_order": {"agree": 5, "disagree": 0, "too_close_to_tell": 1}, "mean_difference": -0.475, "mean_absolute_difference_as_percent_of_the_mean_size": 2.8, "mean_absolute_difference_in_changes_between_members_as_percent_of_their_mean_size": 19.8}, "PBEsol against r²SCAN+rVV10": {"on_each_member's_sign": {"agree": 4, "disagree": 0}, "on_each_pair's_order": {"agree": 5, "disagree": 0, "too_close_to_tell": 1}, "mean_difference": -2.23, "mean_absolute_difference_as_percent_of_the_mean_size": 6.4, "mean_absolute_difference_in_changes_between_members_as_percent_of_their_mean_size": 25.5}, "LDA against r²SCAN+rVV10": {"on_each_member's_sign": {"agree": 4, "disagree": 0}, "on_each_pair's_order": {"agree": 3, "disagree": 0, "too_close_to_tell": 3}, "mean_difference": -4.67, "mean_absolute_difference_as_percent_of_the_mean_size": 13.6, "mean_absolute_difference_in_changes_between_members_as_percent_of_their_mean_size": 32.6}, "HSE06 against r²SCAN+rVV10": {"on_each_member's_sign": {"agree": 4, "disagree": 0}, "on_each_pair's_order": {"agree": 5, "disagree": 0, "too_close_to_tell": 1}, "mean_difference": -1.83, "mean_absolute_difference_as_percent_of_the_mean_size": 5.3, "mean_absolute_difference_in_changes_between_members_as_percent_of_their_mean_size": 22.1}}}, {"quantity": "the barrier to uniform reversal across the cation planes, in meV per formula unit", "methods_and_checks": ["DFT, from structures that the learned potential PET-MAD proposed. Each semilocal functional has its own relaxations, and any other method is a single point on those of r²SCAN+rVV10. A film is a bulk cell, strained from its own composition's stress-free polar phase. A barrier is its top over the starting state, so it leaves out the larger climb from any lower structure on the way. Barriers have no measured values. The nearest checks against measurements follow, for r²SCAN+rVV10. The steepest slope of a uniform reversal's energy against its polarisation, on the route where it's least, against the coercive fields along c of (111) HfO2 films with Ce, Y or Zr: 7.7 times as large on 5 values (mark 50%). This missed our marks. Films switch by nuclei and moving walls."], "members": [{"member": "Al", "r²SCAN+rVV10": 121.2, "r²SCAN": 133.5, "PBEsol": 122.2, "LDA": 120.0, "HSE06": 151.7}, {"member": "Y", "r²SCAN+rVV10": 132.6, "r²SCAN": 142.3, "PBEsol": 136.1, "LDA": 136.1, "HSE06": 161.3}, {"member": "La", "r²SCAN+rVV10": 122.0, "r²SCAN": 131.2, "PBEsol": 124.9, "LDA": 125.9, "HSE06": 148.3}, {"member": "Gd", "r²SCAN+rVV10": 143.4, "r²SCAN": 154.8, "PBEsol": 145.0, "LDA": 145.0, "HSE06": 175.0}, {"member": "Ga", "r²SCAN+rVV10": 119.6, "r²SCAN": 131.8, "PBEsol": 121.9, "LDA": 119.8, "HSE06": 150.8}, {"member": "Sc", "r²SCAN+rVV10": 131.9, "r²SCAN": 140.8, "PBEsol": 133.8, "LDA": 132.7, "HSE06": 159.4}], "agreement": {"margin": 2.0, "all methods": {"on_each_member's_sign": {"agree": 6, "disagree": 0}, "on_each_pair's_order": {"agree": 11, "disagree": 2, "too_close_to_tell": 2}}, "r²SCAN against r²SCAN+rVV10": {"on_each_member's_sign": {"agree": 6, "disagree": 0}, "on_each_pair's_order": {"agree": 11, "disagree": 0, "too_close_to_tell": 4}, "mean_difference": 10.6, "mean_absolute_difference_as_percent_of_the_mean_size": 8.3, "mean_absolute_difference_in_changes_between_members_as_percent_of_their_mean_size": 17.0}, "PBEsol against r²SCAN+rVV10": {"on_each_member's_sign": {"agree": 6, "disagree": 0}, "on_each_pair's_order": {"agree": 12, "disagree": 0, "too_close_to_tell": 3}, "mean_difference": 2.2, "mean_absolute_difference_as_percent_of_the_mean_size": 1.7, "mean_absolute_difference_in_changes_between_members_as_percent_of_their_mean_size": 10.3}, "LDA against r²SCAN+rVV10": {"on_each_member's_sign": {"agree": 6, "disagree": 0}, "on_each_pair's_order": {"agree": 12, "disagree": 0, "too_close_to_tell": 3}, "mean_difference": 1.47, "mean_absolute_difference_as_percent_of_the_mean_size": 1.5, "mean_absolute_difference_in_changes_between_members_as_percent_of_their_mean_size": 22.2}, "HSE06 against r²SCAN+rVV10": {"on_each_member's_sign": {"agree": 6, "disagree": 0}, "on_each_pair's_order": {"agree": 11, "disagree": 1, "too_close_to_tell": 3}, "mean_difference": 29.3, "mean_absolute_difference_as_percent_of_the_mean_size": 22.8, "mean_absolute_difference_in_changes_between_members_as_percent_of_their_mean_size": 24.2}}}, {"quantity": "the barrier on the lowest free path found, in meV per formula unit", "methods_and_checks": ["DFT, from structures that the learned potential PET-MAD proposed. Each semilocal functional has its own relaxations, and any other method is a single point on those of r²SCAN+rVV10. A film is a bulk cell, strained from its own composition's stress-free polar phase. A barrier is its top over the starting state, so it leaves out the larger climb from any lower structure on the way. On a free path the rows of atoms needn't reverse in step, so its barrier depends on the cell's size. The main method is r²SCAN+rVV10. The other methods have only the saddle that is highest in the main one. Barriers have no measured values. The nearest checks against measurements follow, for r²SCAN+rVV10. The steepest slope of a uniform reversal's energy against its polarisation, on the route where it's least, against the coercive fields along c of (111) HfO2 films with Ce, Y or Zr: 7.7 times as large on 5 values (mark 50%). This missed our marks. Films switch by nuclei and moving walls."], "members": [{"member": "Al", "note": "Not every route had a reversed state to search towards.", "r²SCAN+rVV10": 41.7, "r²SCAN": 41.9, "PBEsol": 36.3, "LDA": 41.1, "HSE06": 43.7}, {"member": "Y", "r²SCAN+rVV10": 26.7, "r²SCAN": 27.3, "PBEsol": 25.5, "LDA": 20.2, "HSE06": 26.5}, {"member": "La", "note": "Not every route had a reversed state to search towards.", "r²SCAN+rVV10": 31.0, "r²SCAN": 30.5, "PBEsol": 28.8, "LDA": 32.0, "HSE06": 32.3}, {"member": "Gd", "r²SCAN+rVV10": 18.9, "r²SCAN": 19.1, "PBEsol": 18.7, "LDA": 16.6, "HSE06": 17.7}, {"member": "Ga", "note": "Not every route had a reversed state to search towards. Its own record lists a doubt. The structure found as the free path's top lies no higher than an end of its path in LDA (27.1 meV per formula unit), so it's no top there, and isn't given as a barrier.", "r²SCAN+rVV10": 26.1, "r²SCAN": 24.1, "PBEsol": 25.5, "HSE06": 23.1}, {"member": "Sc", "note": "Its own record lists a doubt. In PET-MAD the free path passes through a structure 36 meV per formula unit below both polar states. The barrier that is given counts from the start, and the climb out of that structure is larger.", "r²SCAN+rVV10": 28.5, "r²SCAN": 28.3, "PBEsol": 26.4, "HSE06": 30.9}]}, {"quantity": "the polarisation that reverses by the tetragonal structure, in μC/cm²", "methods_and_checks": ["DFT, from structures that the learned potential PET-MAD proposed. Each semilocal functional has its own relaxations, and any other method is a single point on those of r²SCAN+rVV10. A film is a bulk cell, strained from its own composition's stress-free polar phase. The nearest checks against measurements follow, for r²SCAN+rVV10. The polarisation by the tetragonal route, against spontaneous ones inferred from Y-doped HfO2 films: 12% off on 3 values (mark 20%). This met our marks. That polarisation, against √3 times the remanent one of (111) HfO2 films with Ce, Y or Zr: 2.1 times as large on 5 values (mark 20%); the changes are 46% off; 2 of 2 go the right way. This missed our marks. A remanent value counts only the part of a film that is polar and switches."], "members": [{"member": "Al", "r²SCAN+rVV10": 45.6, "r²SCAN": 43.4, "PBEsol": 46.2, "LDA": 48.3}, {"member": "Y", "r²SCAN+rVV10": 50.8, "r²SCAN": 49.3, "PBEsol": 51.5, "LDA": 52.1}, {"member": "La", "note": "No value, as the reversed state relaxed to a structure nearer to the tetragonal phase."}, {"member": "Gd", "r²SCAN+rVV10": 50.1, "r²SCAN": 48.9, "PBEsol": 50.9, "LDA": 49.7}, {"member": "Ga", "note": "No value, as the reversed state relaxed to a structure nearer to the tetragonal phase."}, {"member": "Sc", "r²SCAN+rVV10": 52.7, "r²SCAN": 51.2, "PBEsol": 53.3, "LDA": 54.4}], "agreement": {"margin": 0.3, "all methods": {"on_each_member's_sign": {"agree": 4, "disagree": 0}, "on_each_pair's_order": {"agree": 6, "disagree": 0}}, "r²SCAN against r²SCAN+rVV10": {"on_each_member's_sign": {"agree": 4, "disagree": 0}, "on_each_pair's_order": {"agree": 6, "disagree": 0}, "mean_difference": -1.6, "mean_absolute_difference_as_percent_of_the_mean_size": 3.2, "mean_absolute_difference_in_changes_between_members_as_percent_of_their_mean_size": 13.6}, "PBEsol against r²SCAN+rVV10": {"on_each_member's_sign": {"agree": 4, "disagree": 0}, "on_each_pair's_order": {"agree": 6, "disagree": 0}, "mean_difference": 0.675, "mean_absolute_difference_as_percent_of_the_mean_size": 1.4, "mean_absolute_difference_in_changes_between_members_as_percent_of_their_mean_size": 3.2}, "LDA against r²SCAN+rVV10": {"on_each_member's_sign": {"agree": 4, "disagree": 0}, "on_each_pair's_order": {"agree": 6, "disagree": 0}, "mean_difference": 1.32, "mean_absolute_difference_as_percent_of_the_mean_size": 3.1, "mean_absolute_difference_in_changes_between_members_as_percent_of_their_mean_size": 44.1}}}, {"quantity": "the polarisation that reverses across the cation planes, in μC/cm²", "methods_and_checks": ["DFT, from structures that the learned potential PET-MAD proposed. Each semilocal functional has its own relaxations, and any other method is a single point on those of r²SCAN+rVV10. A film is a bulk cell, strained from its own composition's stress-free polar phase. The nearest checks against measurements follow, for r²SCAN+rVV10. The polarisation by the tetragonal route, against spontaneous ones inferred from Y-doped HfO2 films: 12% off on 3 values (mark 20%). This met our marks. That polarisation, against √3 times the remanent one of (111) HfO2 films with Ce, Y or Zr: 2.1 times as large on 5 values (mark 20%); the changes are 46% off; 2 of 2 go the right way. This missed our marks. A remanent value counts only the part of a film that is polar and switches."], "members": [{"member": "Al", "r²SCAN+rVV10": 72.1, "r²SCAN": 73.7, "PBEsol": 71.0, "LDA": 71.9}, {"member": "Y", "r²SCAN+rVV10": 66.0, "r²SCAN": 67.0, "PBEsol": 66.1, "LDA": 67.3}, {"member": "La", "r²SCAN+rVV10": 64.5, "r²SCAN": 65.7, "PBEsol": 65.2, "LDA": 65.9}, {"member": "Gd", "r²SCAN+rVV10": 67.8, "r²SCAN": 68.4, "PBEsol": 67.6, "LDA": 70.7}, {"member": "Ga", "r²SCAN+rVV10": 70.7, "r²SCAN": 71.7, "PBEsol": 70.1, "LDA": 71.5}, {"member": "Sc", "r²SCAN+rVV10": 65.7, "r²SCAN": 66.6, "PBEsol": 65.6, "LDA": 66.4}], "agreement": {"margin": 0.3, "all methods": {"on_each_member's_sign": {"agree": 6, "disagree": 0}, "on_each_pair's_order": {"agree": 14, "disagree": 0, "too_close_to_tell": 1}}, "r²SCAN against r²SCAN+rVV10": {"on_each_member's_sign": {"agree": 6, "disagree": 0}, "on_each_pair's_order": {"agree": 14, "disagree": 0, "too_close_to_tell": 1}, "mean_difference": 1.05, "mean_absolute_difference_as_percent_of_the_mean_size": 1.5, "mean_absolute_difference_in_changes_between_members_as_percent_of_their_mean_size": 10.8}, "PBEsol against r²SCAN+rVV10": {"on_each_member's_sign": {"agree": 6, "disagree": 0}, "on_each_pair's_order": {"agree": 14, "disagree": 0, "too_close_to_tell": 1}, "mean_difference": -0.2, "mean_absolute_difference_as_percent_of_the_mean_size": 0.7, "mean_absolute_difference_in_changes_between_members_as_percent_of_their_mean_size": 20.4}, "LDA against r²SCAN+rVV10": {"on_each_member's_sign": {"agree": 6, "disagree": 0}, "on_each_pair's_order": {"agree": 14, "disagree": 0, "too_close_to_tell": 1}, "mean_difference": 1.15, "mean_absolute_difference_as_percent_of_the_mean_size": 1.8, "mean_absolute_difference_in_changes_between_members_as_percent_of_their_mean_size": 33.0}}}]}